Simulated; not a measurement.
{"defect": "interstitial O", "place": "7.3 Å into the amorphous In₃GaZn₂O₈ from interface 2, amorphous In₃GaZn₂O₈ over amorphous Al₂O₃", "stack": "amorphous Al₂O₃ on amorphous In₃GaZn₂O₈", "series": ["interstitial O in a stack of amorphous Al₂O₃ on amorphous In₃GaZn₂O₈, by its depth at interface 1, amorphous In₃GaZn₂O₈ under amorphous Al₂O₃"], "model": "The clean cell has 270 atoms and is 11.0 × 11.0 Å in the plane. It repeats 15 Å of amorphous In₃GaZn₂O₈ and 12 Å of amorphous Al₂O₃, with no vacuum. The periodic stack has 15 Å of amorphous In₃GaZn₂O₈ and 12 Å of amorphous Al₂O₃, with two abrupt interfaces and no hydrogen. Both glasses were melted and quenched together, with walls to keep their cations from mixing, on the learned potential NEP89, and then annealed on the learned potential PET-MAD, while a restraint kept the layers from polarising along the normal. This one was chosen from 8 that r²SCAN relaxed, by their energies, gaps, built-in fields and odd coordinations. It was quenched as InGaZnO₄, and In then replaced half of the Ga, evenly in depth and on the sites with more neighbours. r²SCAN aged it by keeping whichever of 882 local disturbances lowered it, and relaxed its atoms and its period at a fixed area. The glass rearranged on that replacement, with atoms moving by up to 2.1 Å, so a site may have other neighbours than in the InGaZnO₄ stack. It is one model of many possible local structures.", "method": "Plane-wave PAW DFT in our DFT code, with waves that fade out about a cutoff of 510 eV and end at 561, the one k-point (¼, ¼, ¼) and 0.01 eV of Gaussian smearing. The meta-GGA r²SCAN and the screened hybrid HSE06 each relaxed all the atoms, at a fixed lattice. The learned potential PET-MAD, which knows no charge, relaxed 78 starts near this site and proposed 32 forms. Rough neutral single points, and then the relaxed states' orbitals, suggested which charges could be stable with the Fermi level between about -0.3 and 2.5 eV on HSE06's scale below. No charge past ±4 was tried, nor past ±2 in a cell that differs from the clean one only by an O atom or an added H. r²SCAN relaxed the likeliest forms, and some that were built by rule, with the charge +2, +1, 0, −1 or −2. In each charge that it held, it also relaxed any new form among the lowest two that another learned potential found from those forms and 32 or more distortions. That search had two rounds, whose starts and forms are counted together, repeats included. The second had more and other distortions, and handed up to twice as many forms to r²SCAN. HSE06 relaxed the lowest of them and further starts, with the charge +2, +1, 0, −1 or −2. Each charge's lowest state was then solved again, in every functional, with a free spin and a search for lower electronic states. A charge counts only if it stays at the defect. Its periodic images are removed by this study's own solution of Komsa and Pasquarello's model, with a Gaussian charge and a fitted dipole between layers of calculated permittivity, lined up at the far atoms. As a check, HSE06 relaxed each state again in a cell of twice the area, without that search. A layer's band edges are calculated apart, in the same functional on a k-mesh, and lined up by the potential at its inner atoms. They are the bulk material's, and lack a thin layer's confinement, though a monolayer's are those of the lone sheet. A crystal's have r²SCAN's shift from spin–orbit coupling, which nothing else has, and a glass's lie in the tails of its bands. No energy has vibrations or temperature.", "known_errors": "Against 10 measured levels of dangling bonds at Si and SiC under SiO₂, HSE06 was 0.58 eV off on average (28% of the gap). That failed our check, as it did no better between like cases than predicting no change. On Si its +1/0 levels were on average 0.31 eV too low (28%), and its 0/−1 levels 0.13 eV too high (12%). On SiC those of a C adatom over a second-layer C, which may not be the measured centre, were 2.01 eV too high (62%). Against 46 measured levels of main-group defects in bulk crystals, placed in the middle of such stacks' channels, HSE06 gave a value for 43, and was 0.13 eV off on average (7% of the gap). That missed our marks, but beat predicting no change between like cases. Against 24 measured levels of transition metals placed likewise, HSE06 was 0.18 eV off on average (13% of the gap). That passed our check. Against 9 measured levels in insulators, which are less surely assigned, HSE06 gave a value for 7, and was 0.54 eV off on average (8% of the insulator's calculated gap), mostly too low. That missed our marks, but beat predicting no change between like cases. Against 36 measured valence offsets at insulators, HSE06 was 0.73 eV off on average (36% of their size), mostly too low. That missed our marks, but beat predicting no change between like cases. HSE06's isotropic hyperfine couplings were a median of 22% from 9 measured ones. That missed our marks, but beat predicting no change between like cases. A 4×4 k-mesh moved r²SCAN's formation energies of seven defects by up to 0.03 eV (about 1%) in a stack on Si that is 12 Å wide, and a Si vacancy's by 0.18 eV (about 5%) in one of 11 Å. The search for forms had one round unless the method says two, and it can miss a lower one, above all in a glass. After one round, a harder search put some charge over 0.1 eV lower in r²SCAN in 18 of 70 random defects, by 0.55 eV on average (19% of those formation energies) and up to 1.3. After two, a third round did so in 8 of 50 others, by 0.47 eV on average (23% of those formation energies) and up to 1.0. A state with fewer than two unpaired electrons had our DFT code's light search for lower electronic states, and its standard one lowered none of 180 such states. In 139 defects, VASP's r²SCAN levels on the same structures differed by 0.02 eV on average (0.8% of the first layer's HSE06 gap).", "notes": ["In a cell of twice the area, charge +2 relaxed to other bonds, which is part of its change there.", "A level within about 1 eV of an edge of amorphous In₃GaZn₂O₈ may be that of a carrier which the glass traps by itself, beside the defect."], "conventions": "Edges, levels and orbitals count from each functional's own valence edge of amorphous In₃GaZn₂O₈, where that layer comes nearest to the defect. A formation energy has the Fermi level there, and exchanges atoms with O₂ molecules. Atoms keep their numbers in the clean stack. The near atoms' places count from the defect's centre, with z across the layers. Each is at its periodic image nearest that, so a bond may cross the cell's edge. An IAO charge is an atom's charge in our DFT code's intrinsic atomic orbitals. A distortion includes any shift of whole layers against each other, which so small a cell can exaggerate.", "band_edges_eV": {"HSE06": {"amorphous In₃GaZn₂O₈": {"valence": 0.0, "conduction": 2.26}, "amorphous Al₂O₃": {"valence": -0.46, "conduction": 4.98}}, "HISS": {"amorphous In₃GaZn₂O₈": {"valence": 0.0, "conduction": 3.19}, "amorphous Al₂O₃": {"valence": -0.55, "conduction": 5.95}}, "TASK": {"amorphous In₃GaZn₂O₈": {"valence": 0.0, "conduction": 2.07}, "amorphous Al₂O₃": {"valence": -0.59, "conduction": 5.53}}, "r²SCAN": {"amorphous In₃GaZn₂O₈": {"valence": 0.0, "conduction": 1.18}, "amorphous Al₂O₃": {"valence": -0.48, "conduction": 3.89}}}, "lowest held charges as the Fermi level rises through the gap of amorphous In₃GaZn₂O₈": {"HSE06": ["+2", "0", "−2"], "HISS": ["+2", "+1", "0", "−2"], "TASK": ["+1", "0", "−2"], "r²SCAN": ["+1", "0", "−2"]}, "charge_transition_levels": [{"charges": "+2/+1", "eV": {"HSE06": 1.09, "HISS": 1.44, "TASK": -0.26, "r²SCAN": -0.05}, "against amorphous In₃GaZn₂O₈": {"in the gap": ["HSE06", "HISS"], "under the valence edge": ["TASK", "r²SCAN"]}, "in_HSE06": {"both_charges_can_be_the_lowest": false, "mass_weighted_distortion_angstrom_root_u": 5.7, "note": "The two charges differ in their bonds, so the distortion and any relaxation energy include that rebonding, which may have a barrier.", "from the edges of amorphous In₃GaZn₂O₈, eV": {"over_valence": 1.09, "under_conduction": 1.18}, "from the edges of amorphous Al₂O₃, eV": {"over_valence": 1.55, "under_conduction": 3.89}, "eV in a cell of twice the area": 1.04}}, {"charges": "+2/0", "eV": {"HSE06": 1.07, "HISS": 1.49, "TASK": -0.12, "r²SCAN": 0.12}, "against amorphous In₃GaZn₂O₈": {"in the gap": ["HSE06", "HISS", "r²SCAN"], "under the valence edge": ["TASK"]}, "in_HSE06": {"both_charges_can_be_the_lowest": true, "mass_weighted_distortion_angstrom_root_u": 11.8, "note": "The two charges differ in their bonds, so the distortion and any relaxation energy include that rebonding, which may have a barrier.", "from the edges of amorphous In₃GaZn₂O₈, eV": {"over_valence": 1.07, "under_conduction": 1.2}, "from the edges of amorphous Al₂O₃, eV": {"over_valence": 1.52, "under_conduction": 3.91}, "eV in a cell of twice the area": 1.03}}, {"charges": "+1/0", "eV": {"HSE06": 1.04, "HISS": 1.55, "TASK": 0.03, "r²SCAN": 0.29}, "against amorphous In₃GaZn₂O₈": {"in the gap": ["HSE06", "HISS", "TASK", "r²SCAN"]}, "in_HSE06": {"both_charges_can_be_the_lowest": false, "mass_weighted_distortion_angstrom_root_u": 7.8, "note": "The two charges differ in their bonds, so the distortion and any relaxation energy include that rebonding, which may have a barrier.", "note_on_the_distortion": "Its largest move is O198's, about 5 Å from the defect, and may be a rearrangement of the stack's own. The atoms within 5 Å of the defect give 4.4 Å√u.", "from the edges of amorphous In₃GaZn₂O₈, eV": {"over_valence": 1.04, "under_conduction": 1.22}, "from the edges of amorphous Al₂O₃, eV": {"over_valence": 1.5, "under_conduction": 3.93}, "at the fixed atoms of charge +1": {"vertical_level_eV": 2.47, "relaxation_energy_eV": 1.42}, "at the fixed atoms of charge 0": {"vertical_level_eV": -0.1, "relaxation_energy_eV": 1.15}, "eV in a cell of twice the area": 1.01}}, {"charges": "0/−1", "eV": {"HSE06": 2.05, "HISS": 2.57, "TASK": 0.74, "r²SCAN": 0.82}, "against amorphous In₃GaZn₂O₈": {"in the gap": ["HSE06", "HISS", "TASK", "r²SCAN"]}, "in_HSE06": {"both_charges_can_be_the_lowest": false, "mass_weighted_distortion_angstrom_root_u": 15.0, "note": "The two charges differ in their bonds, so the distortion and any relaxation energy include that rebonding, which may have a barrier.", "from the edges of amorphous In₃GaZn₂O₈, eV": {"over_valence": 2.05, "under_conduction": 0.22}, "from the edges of amorphous Al₂O₃, eV": {"over_valence": 2.5, "under_conduction": 2.93}, "eV in a cell of twice the area": 2.16}}, {"charges": "0/−2", "eV": {"HSE06": 1.74, "HISS": 2.28, "TASK": 0.64, "r²SCAN": 0.75}, "against amorphous In₃GaZn₂O₈": {"in the gap": ["HSE06", "HISS", "TASK", "r²SCAN"]}, "in_HSE06": {"both_charges_can_be_the_lowest": true, "mass_weighted_distortion_angstrom_root_u": 14.5, "note": "The two charges differ in their bonds, so the distortion and any relaxation energy include that rebonding, which may have a barrier.", "from the edges of amorphous In₃GaZn₂O₈, eV": {"over_valence": 1.74, "under_conduction": 0.53}, "from the edges of amorphous Al₂O₃, eV": {"over_valence": 2.2, "under_conduction": 3.24}, "eV in a cell of twice the area": 1.8}}, {"charges": "−1/−2", "eV": {"HSE06": 1.43, "HISS": 1.98, "TASK": 0.55, "r²SCAN": 0.68}, "against amorphous In₃GaZn₂O₈": {"in the gap": ["HSE06", "HISS", "TASK", "r²SCAN"]}, "in_HSE06": {"both_charges_can_be_the_lowest": false, "mass_weighted_distortion_angstrom_root_u": 5.1, "note": "The two charges differ in their bonds, so the distortion and any relaxation energy include that rebonding, which may have a barrier.", "from the edges of amorphous In₃GaZn₂O₈, eV": {"over_valence": 1.43, "under_conduction": 0.83}, "from the edges of amorphous Al₂O₃, eV": {"over_valence": 1.89, "under_conduction": 3.55}, "at the fixed atoms of charge −1": {"vertical_level_eV": 2.83, "relaxation_energy_eV": 1.4}, "at the fixed atoms of charge −2": {"vertical_level_eV": 0.29, "relaxation_energy_eV": 1.14}, "eV in a cell of twice the area": 1.44}}], "U = E(q+1) + E(q−1) − 2E(q), in eV, by q": {"+1": {"HSE06": -0.04, "HISS": 0.12, "TASK": 0.29, "r²SCAN": 0.34}, "0": {"HSE06": 1.0, "HISS": 1.01, "TASK": 0.71, "r²SCAN": 0.52}, "−1": {"HSE06": -0.62, "HISS": -0.58, "TASK": -0.19, "r²SCAN": -0.14}}, "charge_states": [{"charge": "+2", "formation_energy_eV": {"HSE06": -1.54, "HISS": -2.52, "r²SCAN": 0.21}, "in_HSE06": {"net_spin_moment_mu_B": 0, "atoms": [{"atom": "O271", "bonds_angstrom": {"O127": 1.43, "Zn54": 1.995, "In30": 2.486}, "bond_angles_degrees": [90.0, 109.2, 127.3], "iao_charge": -0.53}, {"atom": "In4", "bonds_angstrom": {"O198": 2.07, "O247": 2.148, "O87": 2.153, "O227": 2.185, "O232": 2.224}, "iao_charge": 1.16, "iao_charge_in_the_clean_stack": 1.15}, {"atom": "O127", "bonds_angstrom": {"O242": 1.408, "O271": 1.43, "In33": 2.486}, "bond_angles_degrees": [107.9, 110.4, 120.3], "iao_charge": -0.01, "iao_charge_in_the_clean_stack": -0.99}, {"atom": "In21", "bonds_angstrom": {"O110": 2.038, "O203": 2.156, "O265": 2.178, "O67": 2.227, "O237": 2.271}, "iao_charge": 1.21, "iao_charge_in_the_clean_stack": 1.2}, {"atom": "O72", "bonds_angstrom": {"Ga1": 1.852, "Ga2": 1.886, "In39": 2.405}, "bond_angles_degrees": [92.4, 106.6, 111.6], "iao_charge": -0.8, "iao_charge_in_the_clean_stack": -0.79}, {"atom": "In26", "bonds_angstrom": {"O93": 2.047, "O80": 2.086, "O69": 2.128, "O76": 2.277, "O214": 2.298, "O87": 2.415}, "iao_charge": 1.24, "iao_charge_in_the_clean_stack": 1.22}, {"atom": "O198", "bonds_angstrom": {"Zn51": 1.984, "In4": 2.07, "Ga16": 2.143, "In27": 2.208}, "bond_angles_degrees": [90.7, 94.2, 98.1, 102.1, 114.7, 144.4], "iao_charge": -0.94, "iao_charge_in_the_clean_stack": -0.96}, {"atom": "In37", "bonds_angstrom": {"O100": 2.062, "O261": 2.064, "O203": 2.154, "O75": 2.162, "O64": 2.324}, "iao_charge": 1.18, "iao_charge_in_the_clean_stack": 1.18}], "new_bonds_angstrom": {"Ga16–O198": 2.14, "In26–O214": 2.3, "In30–O271": 2.49, "In34–O256": 2.44, "In37–O64": 2.32, "Zn54–O271": 2.0, "O127–O242": 1.41, "O127–O271": 1.43}, "broken_bonds_angstrom": {"In4–O127": 2.56, "In21–O72": 2.78, "In26–O198": 3.44, "In37–O242": 2.68, "Zn54–O127": 2.81}, "largest_move_of_a_host_atom_angstrom": {"within 5 Å": 0.93, "beyond": 0.7}, "included_correction_for_periodic_images_eV": 0.21, "near_atoms_angstrom": {"O271": [-0.09, -0.08, 0.07], "O127": [-1.04, -0.81, -0.71], "Zn54": [-0.58, 1.85, 0.06], "O242": [-1.23, -2.06, -0.1], "In23": [2.07, -0.99, -0.84], "In30": [-0.39, -1.7, 1.94], "O140": [1.28, -2.36, 0.62], "O227": [1.66, 0.32, -2.36], "O237": [-2.57, 1.48, 0.24], "In4": [-0.2, -0.55, -3.12], "O248": [0.89, 3.05, 0.62], "O258": [3.22, -0.18, 0.86], "O232": [0.87, -2.3, -2.27], "Zn57": [0.27, -3.36, -0.74], "O78": [1.07, -0.99, 3.15], "In33": [-3.22, 0.21, -1.32], "O206": [-2.39, -1.0, 2.41], "O265": [-1.09, 3.06, -1.41], "O247": [-2.34, -0.4, -3.13], "O87": [-0.29, 1.51, -3.74], "O75": [-3.85, -1.81, -0.6], "O100": [-1.82, -3.39, -2.6], "In21": [-3.08, 3.5, -0.66], "O67": [-3.43, 2.19, -2.43], "Ga2": [-1.72, 3.24, 3.14], "Ga1": [0.03, 4.74, 1.08], "O72": [-1.7, 4.34, 1.61], "In37": [-3.07, -3.78, -1.01], "O198": [0.52, -1.5, -4.82], "Ga16": [1.47, -3.16, -3.86], "O261": [-3.35, -4.17, 0.99], "In39": [-2.49, -4.75, 2.84], "O110": [-4.63, 3.91, 0.6], "O76": [-2.39, 2.68, -4.94], "In26": [-0.91, 1.37, -6.07], "O203": [-2.99, 5.26, -1.91], "Zn51": [-0.77, -2.71, -5.7], "O93": [-2.65, 0.28, -6.14], "O80": [0.51, 2.9, -6.11], "O64": [-5.32, -4.31, -1.26], "In27": [1.76, -1.24, -6.63], "O69": [0.1, -0.04, -7.3], "O214": [-1.57, 2.9, -7.66]}}, "change of HSE06's formation energy in a cell of twice the area, eV": 0.1, "higher_forms_without_the_electronic_search": {"r²SCAN": [{"eV_higher": 0.3, "net_spin_moment_mu_B": 0, "new_bonds_angstrom": {"In4–O242": 2.25, "Ga16–O198": 2.19, "In23–O127": 2.43, "In26–O214": 2.31, "In30–O271": 2.22, "In33–O242": 2.3, "In37–O64": 2.29, "Zn54–O271": 2.0, "O127–O242": 1.46, "O127–O271": 1.43}, "broken_bonds_angstrom": {"In4–O127": 2.85, "In26–O198": 3.41, "In30–O242": 3.15, "In33–O127": 3.32, "In37–O242": 3.95, "Zn57–O242": 2.92, "O97–Al187": 2.44, "Al165–O222": 2.64}}, {"eV_higher": 0.46, "net_spin_moment_mu_B": 0, "new_bonds_angstrom": {"Ga16–O198": 2.17, "In23–O127": 2.34, "In26–O214": 2.29, "In30–O271": 2.17, "In34–O256": 2.41, "In37–O64": 2.3, "Zn48–O67": 2.29, "Zn54–O271": 2.03, "O127–O242": 1.44, "O242–O271": 1.45}, "broken_bonds_angstrom": {"In21–O72": 2.76, "In26–O198": 3.43, "In30–O242": 2.66, "In33–O127": 3.13, "In37–O242": 4.05, "Zn57–O242": 3.18, "O97–Al187": 2.5, "Al165–O222": 2.69}}]}}, {"charge": "+1", "formation_energy_eV": {"HSE06": -0.45, "HISS": -1.09, "r²SCAN": 0.16}, "in_HSE06": {"net_spin_moment_mu_B": 1, "atoms": [{"atom": "O271", "bonds_angstrom": {"O127": 1.442, "Zn54": 1.948, "In30": 2.423, "In23": 2.48}, "bond_angles_degrees": [97.8, 99.0, 100.6, 102.7, 124.7, 126.9], "iao_charge": -0.54}, {"atom": "O242", "bonds_angstrom": {"Zn57": 1.987, "In37": 2.202, "In30": 2.202}, "bond_angles_degrees": [98.1, 102.9, 156.1], "iao_charge": -0.57, "iao_charge_in_the_clean_stack": -1.01}, {"atom": "In26", "bonds_angstrom": {"O93": 2.056, "O80": 2.088, "O69": 2.135, "O76": 2.264, "O214": 2.337, "O87": 2.361}, "iao_charge": 1.23, "iao_charge_in_the_clean_stack": 1.22}, {"atom": "O198", "bonds_angstrom": {"Zn51": 1.967, "In4": 2.096, "Ga16": 2.179, "In27": 2.206}, "bond_angles_degrees": [90.4, 94.5, 97.9, 100.7, 115.4, 144.5], "iao_charge": -0.95, "iao_charge_in_the_clean_stack": -0.96}, {"atom": "Zn54", "bonds_angstrom": {"O271": 1.948, "O265": 1.974, "O248": 1.981, "O237": 2.046}, "bond_angles_degrees": [85.7, 91.9, 94.8, 114.4, 130.1, 142.7], "iao_charge": 1.52, "iao_charge_in_the_clean_stack": 1.5}, {"atom": "O127", "bonds_angstrom": {"O271": 1.442, "In4": 2.196, "In33": 2.237}, "bond_angles_degrees": [101.9, 117.6, 124.9], "iao_charge": -0.43, "iao_charge_in_the_clean_stack": -0.99}], "new_bonds_angstrom": {"Ga16–O198": 2.18, "In23–O271": 2.48, "In26–O214": 2.34, "In30–O271": 2.42, "In37–O64": 2.48, "Zn54–O271": 1.95, "O127–O271": 1.44}, "broken_bonds_angstrom": {"In26–O198": 3.39, "Zn54–O127": 2.63}, "largest_move_of_a_host_atom_angstrom": {"within 5 Å": 0.58, "beyond": 0.68}, "hirshfeld_spins": {"O242": 0.8}, "hyperfine_couplings_MHz": [{"atom": "O242", "isotope": "O-17", "isotropic": -55.2, "principal_values": [-314.0, 73.0, 75.4]}, {"atom": "O127", "isotope": "O-17", "isotropic": -34.8, "principal_values": [-68.6, -17.9, -17.8]}, {"atom": "In37", "isotope": "In-115", "isotropic": -64.3, "principal_values": [-68.6, -62.4, -61.9]}, {"atom": "O218", "isotope": "O-17", "isotropic": -10.2, "principal_values": [-25.8, -2.5, -2.4]}], "localised_orbitals": [{"eV": 2.14, "spin": "down", "filling": 0.0, "share_on_the_near_atoms": 0.87, "largest_shares": {"O242": 0.73}}], "included_correction_for_periodic_images_eV": 0.05, "near_atoms_angstrom": {"O271": [-0.06, -0.05, 0.03], "O127": [-0.95, -0.52, -1.0], "Zn54": [-0.53, 1.84, 0.07], "In23": [2.07, -0.96, -0.85], "In30": [-0.4, -1.66, 1.81], "O140": [1.29, -2.33, 0.59], "O227": [1.72, 0.33, -2.39], "O237": [-2.53, 1.52, 0.29], "O242": [-1.35, -2.7, 0.12], "In4": [-0.2, -0.54, -3.06], "O248": [0.95, 3.04, 0.63], "In33": [-3.06, 0.17, -1.29], "O258": [3.24, -0.16, 0.86], "O232": [0.93, -2.33, -2.27], "O78": [1.03, -1.0, 3.13], "Zn57": [0.3, -3.37, -0.76], "O265": [-1.03, 3.06, -1.4], "O206": [-2.39, -0.99, 2.4], "O87": [-0.29, 1.51, -3.75], "In37": [-2.95, -3.8, -0.93], "O198": [0.5, -1.48, -4.8], "Ga16": [1.49, -3.18, -3.85], "O76": [-2.39, 2.65, -4.93], "In26": [-0.9, 1.36, -6.03], "Zn51": [-0.77, -2.69, -5.68], "O93": [-2.65, 0.3, -6.21], "O80": [0.5, 2.9, -6.12], "In27": [1.77, -1.22, -6.59], "O69": [0.1, -0.04, -7.3], "O214": [-1.57, 2.89, -7.66]}}, "change of HSE06's formation energy in a cell of twice the area, eV": 0.06, "higher_forms_without_the_electronic_search": {"r²SCAN": [{"eV_higher": 0.19, "net_spin_moment_mu_B": 1, "new_bonds_angstrom": {"Ga16–O198": 2.16, "In23–O271": 2.23, "In26–O214": 2.35, "In30–O271": 2.26, "Zn54–O271": 1.88, "O127–O242": 1.41}, "broken_bonds_angstrom": {"In26–O198": 3.36, "Zn54–O127": 3.04}}, {"eV_higher": 0.4, "net_spin_moment_mu_B": 1, "new_bonds_angstrom": {"In23–O271": 2.38, "O258–O271": 1.34}, "broken_bonds_angstrom": {"In23–O258": 2.85, "O97–Al187": 2.42, "Al165–O222": 2.67}}, {"eV_higher": 0.64, "net_spin_moment_mu_B": 1, "new_bonds_angstrom": {"Ga16–O198": 2.2, "In23–O127": 2.36, "In26–O214": 2.33, "In30–O271": 2.36, "In34–O256": 2.46, "Zn54–O271": 2.02, "O127–O271": 1.34}, "broken_bonds_angstrom": {"In4–O127": 2.66, "In26–O198": 3.34, "In33–O127": 3.39, "Zn54–O127": 2.31}}]}}, {"charge": "0", "formation_energy_eV": {"HSE06": 0.59, "HISS": 0.47, "r²SCAN": 0.45}, "in_HSE06": {"net_spin_moment_mu_B": 0, "atoms": [{"atom": "O271", "bonds_angstrom": {"O127": 1.448, "Zn54": 1.941, "In23": 2.408}, "bond_angles_degrees": [93.9, 101.4, 126.6], "iao_charge": -0.55}, {"atom": "Zn54", "bonds_angstrom": {"O271": 1.941, "O265": 1.984, "O248": 1.987, "O237": 2.044}, "bond_angles_degrees": [86.9, 91.8, 96.1, 112.1, 131.3, 142.7], "iao_charge": 1.52, "iao_charge_in_the_clean_stack": 1.5}, {"atom": "O127", "bonds_angstrom": {"O271": 1.448, "In4": 2.118, "In33": 2.187}, "bond_angles_degrees": [106.7, 120.6, 127.9], "iao_charge": -0.47, "iao_charge_in_the_clean_stack": -0.99}], "new_bonds_angstrom": {"In23–O271": 2.41, "Zn54–O271": 1.94, "O127–O271": 1.45}, "broken_bonds_angstrom": {"Zn54–O127": 2.5}, "largest_move_of_a_host_atom_angstrom": {"within 5 Å": 0.37, "beyond": 0.15}, "included_correction_for_periodic_images_eV": 0.0, "near_atoms_angstrom": {"O271": [0.0, 0.0, 0.0], "O127": [-0.9, -0.31, -1.09], "Zn54": [-0.51, 1.87, 0.06], "In23": [2.08, -0.89, -0.82], "In30": [-0.44, -1.77, 1.77], "O140": [1.33, -2.3, 0.56], "O237": [-2.51, 1.54, 0.32], "O227": [1.8, 0.33, -2.41], "In4": [-0.16, -0.51, -3.07], "O242": [-1.25, -2.84, 0.23], "O248": [0.99, 3.04, 0.65], "In33": [-3.02, 0.17, -1.27], "O258": [3.26, -0.12, 0.87], "Zn57": [0.28, -3.31, -0.78], "O78": [1.0, -1.08, 3.11], "O232": [0.92, -2.31, -2.39], "O206": [-2.41, -0.99, 2.41], "O265": [-1.02, 3.14, -1.38]}}, "change of HSE06's formation energy in a cell of twice the area, eV": 0.02, "higher_forms_without_the_electronic_search": {"HSE06": [{"eV_higher": 0.16, "net_spin_moment_mu_B": 0, "new_bonds_angstrom": {"In23–O271": 2.21, "In30–O271": 2.27, "Zn41–O271": 2.07, "Zn43–O104": 2.25, "Zn54–O271": 1.88, "O127–O242": 1.44}, "broken_bonds_angstrom": {"In23–O232": 2.87, "Zn41–O81": 3.3, "Zn41–O132": 2.86, "Zn54–O127": 2.87}}], "r²SCAN": [{"eV_higher": 0.05, "net_spin_moment_mu_B": 0, "new_bonds_angstrom": {"In23–O271": 2.23, "In30–O271": 2.27, "Zn41–O271": 2.06, "Zn43–O104": 2.19, "Zn54–O271": 1.88, "O127–O242": 1.47}, "broken_bonds_angstrom": {"In23–O232": 2.82, "Zn41–O81": 3.34, "Zn41–O132": 2.85, "Zn54–O127": 2.84}}, {"eV_higher": 0.29, "net_spin_moment_mu_B": 0, "new_bonds_angstrom": {"In23–O271": 2.28, "Zn41–O271": 2.22, "O258–O271": 1.49}, "broken_bonds_angstrom": {"In23–O258": 2.63, "Zn41–O81": 2.9}}, {"eV_higher": 0.34, "net_spin_moment_mu_B": 0, "new_bonds_angstrom": {"In3–O132": 2.47, "In6–O271": 2.32, "In24–O271": 2.21, "In38–O138": 2.26, "O132–O271": 1.47}, "broken_bonds_angstrom": {"In24–O132": 2.99, "Zn41–O132": 2.62}}, {"eV_higher": 0.66, "net_spin_moment_mu_B": 0, "new_bonds_angstrom": {"Ga1–O271": 1.94, "In24–O271": 2.19, "O248–O271": 1.48}, "broken_bonds_angstrom": {"Ga1–O248": 2.83, "In24–O248": 3.0}}, {"eV_higher": 0.97, "net_spin_moment_mu_B": 0, "new_bonds_angstrom": {"Zn54–O271": 1.9, "O248–O271": 1.49}, "broken_bonds_angstrom": {"Zn54–O248": 2.72}}]}}, {"charge": "−1", "formation_energy_eV": {"HSE06": 2.64, "HISS": 3.03, "r²SCAN": 1.27}, "in_HSE06": {"net_spin_moment_mu_B": 1, "atoms": [{"atom": "O271", "bonds_angstrom": {"Zn54": 1.91, "Zn41": 1.997, "In23": 2.208, "In30": 2.243}, "bond_angles_degrees": [95.6, 102.1, 104.6, 114.0, 120.0, 120.1], "iao_charge": -1.08}, {"atom": "O242", "bonds_angstrom": {"Zn57": 2.014, "In37": 2.219, "In30": 2.267}, "bond_angles_degrees": [98.8, 100.4, 157.7], "iao_charge": -0.57, "iao_charge_in_the_clean_stack": -1.01}, {"atom": "In23", "bonds_angstrom": {"O227": 2.027, "O140": 2.089, "O258": 2.109, "O271": 2.208, "O95": 2.417}, "iao_charge": 1.17, "iao_charge_in_the_clean_stack": 1.18}, {"atom": "O232", "bonds_angstrom": {"Ga16": 1.816, "Zn57": 1.946, "In4": 2.172}, "bond_angles_degrees": [116.1, 118.7, 119.0], "iao_charge": -0.94, "iao_charge_in_the_clean_stack": -0.9}, {"atom": "Zn41", "bonds_angstrom": {"O248": 1.973, "O103": 1.993, "O271": 1.997, "O90": 2.019}, "bond_angles_degrees": [88.4, 90.2, 99.5, 114.9, 120.6, 138.6], "iao_charge": 1.52, "iao_charge_in_the_clean_stack": 1.53}, {"atom": "O81", "bonds_angstrom": {"Ga1": 1.804, "Zn53": 1.929, "In10": 2.122}, "bond_angles_degrees": [94.0, 116.3, 117.3], "iao_charge": -0.96, "iao_charge_in_the_clean_stack": -1.0}, {"atom": "O132", "bonds_angstrom": {"In38": 2.155, "In10": 2.158, "In24": 2.201}, "bond_angles_degrees": [94.8, 98.8, 125.7], "iao_charge": -0.87, "iao_charge_in_the_clean_stack": -0.91}, {"atom": "Zn54", "bonds_angstrom": {"O271": 1.91, "O265": 1.993, "O127": 2.019, "O237": 2.038}, "bond_angles_degrees": [86.0, 86.0, 88.1, 114.2, 120.4, 148.3], "iao_charge": 1.5, "iao_charge_in_the_clean_stack": 1.5}], "new_bonds_angstrom": {"In23–O271": 2.21, "In30–O271": 2.24, "Zn41–O271": 2.0, "Zn43–O104": 2.24, "Zn54–O271": 1.91}, "broken_bonds_angstrom": {"In23–O232": 2.89, "Zn41–O81": 3.29, "Zn41–O132": 2.92, "Zn54–O248": 2.67}, "largest_move_of_a_host_atom_angstrom": {"within 5 Å": 0.87, "beyond": 0.38}, "hirshfeld_spins": {"O242": 0.81}, "hyperfine_couplings_MHz": [{"atom": "O242", "isotope": "O-17", "isotropic": -55.9, "principal_values": [-315.2, 72.4, 75.1]}, {"atom": "In37", "isotope": "In-115", "isotropic": -67.2, "principal_values": [-71.4, -65.4, -65.0]}, {"atom": "O127", "isotope": "O-17", "isotropic": -34.6, "principal_values": [-70.1, -17.0, -16.7]}, {"atom": "Zn57", "isotope": "Zn-67", "isotropic": -14.2, "principal_values": [-16.1, -13.8, -12.6]}], "localised_orbitals": [{"eV": 2.55, "spin": "down", "filling": 0.0, "share_on_the_near_atoms": 0.85, "largest_shares": {"O242": 0.73}}], "included_correction_for_periodic_images_eV": 0.05, "near_atoms_angstrom": {"O271": [0.53, 0.47, 0.94], "O127": [-1.01, -0.32, -1.1], "Zn54": [-0.67, 1.44, -0.18], "In23": [1.89, -0.55, -0.46], "In30": [-0.35, -1.4, 1.81], "O140": [1.27, -2.23, 0.62], "O242": [-1.31, -2.56, 0.12], "O227": [1.74, 0.33, -2.28], "In4": [-0.24, -0.58, -2.99], "O237": [-2.66, 1.52, 0.26], "Zn41": [1.23, 1.9, 2.15], "In33": [-3.05, 0.11, -1.38], "Zn57": [0.35, -3.28, -0.76], "O265": [-1.0, 3.04, -1.32], "O248": [1.16, 3.2, 0.67], "O232": [0.83, -2.39, -2.42], "O206": [-2.36, -0.89, 2.42], "O258": [3.4, -0.1, 0.95], "O78": [1.12, -1.11, 3.25], "O90": [-0.31, 2.02, 3.45], "O95": [3.55, -2.3, -0.67], "O103": [2.41, 1.45, 3.69], "In24": [3.14, 3.52, -0.04], "In37": [-2.86, -3.76, -0.92], "Ga1": [0.18, 4.72, 1.09], "Zn53": [0.73, -4.06, 3.31], "Ga16": [1.5, -3.38, -3.78], "O132": [3.79, 3.3, 2.05], "O81": [0.96, 5.14, 2.66], "In10": [3.08, 5.24, 2.66], "In38": [-5.18, 3.45, 2.76]}}, "change of HSE06's formation energy in a cell of twice the area, eV": 0.13, "higher_forms_without_the_electronic_search": {"r²SCAN": [{"eV_higher": 0.23, "net_spin_moment_mu_B": 1, "new_bonds_angstrom": {"In30–O271": 2.25, "Zn41–O271": 2.06, "Zn54–O271": 1.94}, "broken_bonds_angstrom": {"Zn41–O81": 3.04, "Zn41–O132": 2.62, "Zn54–O248": 2.33}}, {"eV_higher": 0.27, "net_spin_moment_mu_B": 1, "new_bonds_angstrom": {"In23–O271": 2.25, "In30–O271": 2.26, "Zn54–O271": 1.93}, "broken_bonds_angstrom": {"Zn41–O81": 2.55}}]}}, {"charge": "−2", "formation_energy_eV": {"HSE06": 4.07, "HISS": 5.02, "r²SCAN": 1.95}, "in_HSE06": {"net_spin_moment_mu_B": 0, "atoms": [{"atom": "O271", "bonds_angstrom": {"Zn54": 1.922, "Zn41": 1.982, "In23": 2.183, "In30": 2.296}, "bond_angles_degrees": [94.9, 100.3, 103.1, 115.5, 118.8, 123.4], "iao_charge": -1.08}, {"atom": "In23", "bonds_angstrom": {"O227": 2.033, "O140": 2.07, "O258": 2.108, "O271": 2.183, "O95": 2.492}, "iao_charge": 1.17, "iao_charge_in_the_clean_stack": 1.18}, {"atom": "O232", "bonds_angstrom": {"Ga16": 1.81, "Zn57": 1.977, "In4": 2.162}, "bond_angles_degrees": [116.2, 118.6, 119.7], "iao_charge": -0.93, "iao_charge_in_the_clean_stack": -0.9}, {"atom": "Zn41", "bonds_angstrom": {"O248": 1.979, "O271": 1.982, "O103": 1.992, "O90": 2.024}, "bond_angles_degrees": [88.2, 90.0, 99.7, 115.1, 120.2, 139.1], "iao_charge": 1.52, "iao_charge_in_the_clean_stack": 1.53}, {"atom": "O81", "bonds_angstrom": {"Ga1": 1.807, "Zn53": 1.924, "In10": 2.125}, "bond_angles_degrees": [94.5, 115.4, 119.5], "iao_charge": -0.96, "iao_charge_in_the_clean_stack": -1.0}, {"atom": "O132", "bonds_angstrom": {"In38": 2.154, "In10": 2.176, "In24": 2.203}, "bond_angles_degrees": [94.1, 99.0, 124.2], "iao_charge": -0.87, "iao_charge_in_the_clean_stack": -0.91}, {"atom": "Zn54", "bonds_angstrom": {"O271": 1.922, "O127": 1.967, "O265": 1.997, "O237": 2.054}, "bond_angles_degrees": [86.5, 86.8, 88.1, 109.5, 117.5, 151.9], "iao_charge": 1.5, "iao_charge_in_the_clean_stack": 1.5}, {"atom": "O248", "bonds_angstrom": {"Ga1": 1.868, "Zn41": 1.979, "In24": 2.131}, "bond_angles_degrees": [108.9, 113.3, 115.5], "iao_charge": -0.99, "iao_charge_in_the_clean_stack": -1.04}], "new_bonds_angstrom": {"In23–O271": 2.18, "In30–O271": 2.3, "In31–O218": 2.39, "Zn41–O271": 1.98, "Zn43–O104": 2.26, "Zn54–O271": 1.92, "O134–Al171": 2.18}, "broken_bonds_angstrom": {"In23–O232": 2.93, "Zn41–O81": 3.31, "Zn41–O132": 2.9, "Zn54–O248": 2.58}, "largest_move_of_a_host_atom_angstrom": {"within 5 Å": 0.9, "beyond": 0.36}, "included_correction_for_periodic_images_eV": 0.2, "near_atoms_angstrom": {"O271": [0.5, 0.47, 0.98], "O127": [-0.95, -0.14, -1.17], "Zn54": [-0.64, 1.52, -0.16], "In23": [1.86, -0.49, -0.44], "In30": [-0.4, -1.49, 1.75], "O140": [1.32, -2.2, 0.61], "O227": [1.78, 0.34, -2.29], "O242": [-1.24, -2.72, 0.27], "In4": [-0.21, -0.55, -3.01], "O237": [-2.65, 1.54, 0.28], "Zn41": [1.21, 1.89, 2.17], "In33": [-3.0, 0.1, -1.36], "Zn57": [0.33, -3.24, -0.73], "O248": [1.15, 3.18, 0.67], "O232": [0.82, -2.37, -2.43], "O265": [-0.99, 3.09, -1.34], "O258": [3.4, -0.07, 0.94], "O206": [-2.39, -0.89, 2.44], "O78": [1.03, -1.17, 3.26], "O90": [-0.32, 2.03, 3.48], "O95": [3.57, -2.29, -0.69], "O103": [2.4, 1.41, 3.7], "In24": [3.14, 3.51, -0.04], "Ga1": [0.17, 4.72, 1.05], "Ga16": [1.49, -3.37, -3.79], "Zn53": [0.69, -4.07, 3.35], "O132": [3.76, 3.28, 2.06], "O81": [0.92, 5.15, 2.64], "In10": [3.05, 5.26, 2.64], "In38": [-5.21, 3.44, 2.74]}}, "change of HSE06's formation energy in a cell of twice the area, eV": 0.14}], "agreement_of_the_functionals": {"formation_energies_of_one_sign": "3 of 5"}, "run_times": ["r²SCAN relaxation in our DFT code, 20 runs (270 to 271 atoms): 64 to 604 s each on 16 vCPUs (AMD EPYC, AMD EPYC 9755, Intel Xeon, Intel Xeon 6975P-C).", "search of the defect's forms with the learned potential PET-MAD, 2 runs (271 atoms): 346 to 449 s each on 16 vCPUs (AMD EPYC).", "r²SCAN single point with a search for lower states in our DFT code, 6 runs (270 to 271 atoms): 121 to 481 s each on 16 vCPUs (AMD EPYC, Intel Xeon, Intel Xeon 6975P-C, Intel Xeon Platinum 8488C).", "r²SCAN rough single points on the proposed forms in our DFT code, 8 runs (271 atoms): 99 to 402 s each on 16 vCPUs (AMD EPYC, Intel Xeon).", "relaxations with a learned potential, and not DFT, 10 runs (271 atoms): 7 to 16 s each on one shared H100.", "r²SCAN relaxation in our DFT code, 12 runs (270 to 271 atoms): 14 to 41 s each on one H100.", "HSE06 relaxation in our DFT code, 2 runs (270 to 540 atoms): 25 to 32 s each on one H200.", "HSE06 single point with a search for lower states in our DFT code (270 atoms): 598 s on 32 vCPUs (AMD EPYC).", "HSE06 relaxation in our DFT code, 11 runs (271 to 541 atoms): 19 to 125 s each on one H100.", "HSE06 single point with a search for lower states in our DFT code, 9 runs (271 atoms): 37 to 144 s each on one H100.", "HISS single point with a search for lower states in our DFT code, 5 runs (271 atoms): 54 to 67 s each on one H100.", "HISS single point with a search for lower states in our DFT code (270 atoms): 909 s on 32 vCPUs (Intel Xeon).", "TASK single point with a search for lower states in our DFT code, 5 runs (271 atoms): 13 to 16 s each on one H100.", "TASK single point with a search for lower states in our DFT code (270 atoms): 136 s on 16 vCPUs (AMD EPYC)."]}